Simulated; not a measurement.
{"formula": "RhPSe", "space_group": "Pmn2_1", "property": "elastic stiffness", "method": {"name": "r²SCAN, from the stresses under strains of about 1% with the atoms relaxed, at 0 K", "program": "dft", "known_error": "In our tests of r²SCAN on semiconductors and insulators without moments, the bulk modulus was typically 6% from the measured one (167 crystals), and the shear modulus 4%, mostly too high (57). The strained cells have tetrahedra with Blöchl's correction."}, "notes": ["The constants are the independent ones, in Voigt's notation, with x along a and y in the plane of a and b.", "The first three moduli are a polycrystal's, as Hill's means of Reuss's and Voigt's bounds, and they give the sound speeds and the Debye temperature. The hydrostatic bulk modulus is a single crystal's, in the limit of zero pressure. The minimum conductivity is Cahill's estimate of what vibrations alone would carry in the same solid fully disordered, at high temperature, and isn't the crystal's.", "An elastically stable crystal can still have unstable vibrations."], "caution": "The crystal's structure or ground state is in some doubt; see the notes after the results.", "structure": {"cell": {"a": 3.648, "b": 4.793, "c": 5.825}, "sites": [["Rh", "2a", 0, 0.225, 0], ["P", "2a", 0, 0.0468, 0.3744], ["Se", "2a", 0, 0.4387, 0.6117]], "relaxed_in": "r²SCAN", "starting_structure": "a calculated one from the Alexandria database"}, "values": {"bulk_modulus_GPa": 154, "shear_modulus_GPa": 88.3, "young_modulus_GPa": 222, "poisson_ratio": 0.26, "elastically_stable": true, "elastic_constants_GPa": {"C11": 245, "C12": 135, "C13": 67.9, "C22": 237, "C23": 76.5, "C33": 349, "C44": 108, "C55": 63.6, "C66": 113}, "density_g_per_cm3": 6.94, "hydrostatic_bulk_modulus_GPa": 154, "bulk_modulus_bounds_GPa": [154, 154], "shear_modulus_bounds_GPa": [82.9, 93.7], "universal_anisotropy_index": 0.66, "bulk_over_shear_modulus": 1.75, "young_moduli_along_x_y_z_GPa": [167, 159, 321], "linear_compressibilities_along_x_y_z_per_TPa": [2.28, 2.3, 1.92], "longitudinal_sound_speed_km_per_s": 6.26, "transverse_sound_speed_km_per_s": 3.57, "mean_sound_speed_km_per_s": 3.96, "debye_temperature_K": 459, "minimum_lattice_thermal_conductivity_W_per_m_K": 1.1}, "measured": ["Measured on RhPSe (pyrite-type derivative): density 7.26 g/cm³ (298 K, ordered, X-ray density)."], "ground_state": {"method": "r²SCAN", "program": "dft", "energy_above_hull_meV_per_atom": 45, "magnetic_order": "none"}, "notes_on_the_results": {"notes": ["The remaining notes are on the crystal's structure and ground state.", "The crystal lies 45 meV per atom above another structure of this formula, one from Alexandria in space group Pca2_1.", "Another structure of this formula, one from the Materials Project in space group P2_13, lies 25 meV per atom below the crystal.", "In r²SCAN, a gap as narrow as this crystal's is often half the real one, or less."]}, "run_times": {"this_property": ["r²SCAN relaxation in a fixed cell for the elastic constants, 6 runs (6 atoms, 3,192 k-points): from 41 s to 90 s (both of those: 5 steps) on 16 vCPUs (Intel Xeon), summing to 6.0 min."]}}